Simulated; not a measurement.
{"formula": "SrRhPdGe2", "space_group": "I-4m2", "property": "relaxed structure and formation energy", "method": {"name": "r²SCAN", "program": "dft", "known_error": "On alloys and other crystals with few anions or none in our tests, it missed measured formation enthalpies by 0.05 eV per atom and volumes by 1.5% on average. Its competing phases and elements may have used any of our builds. Put on one zero, their energies agreed within 0.13 meV per atom in nine of ten, but about one magnetic run in fifty ended in another state."}, "notes": ["A learned potential took the relaxation's first steps, and DFT finished it. No distortion of lower symmetry was looked for, except any that an order of spins or orbitals brings, so the crystal may be unstable against one.", "The hull is built from a list of measured and predicted phases of these elements, in the same method. Most of those were relaxed by a learned potential and then loosely by DFT, which in a few left the potential's cell as it was.", "In our tests the cohesive energies of 22 transition metals missed by 0.4 eV per atom on average, and a compound carries its elements' errors in proportion.", "The states at the Fermi level are averaged over about 0.1 eV.", "Our list of phases has no other structure of this formula, so none was compared."], "caution": "Some of these results are doubtful; see the notes after them.", "structure": {"cell": {"a": 4.284, "c": 10.584}, "sites": [["Sr", "2a", 0, 0, 0], ["Rh", "2c", 0, 0.5, 0.25], ["Pd", "2d", 0, 0.5, 0.75], ["Ge", "4e", 0, 0, 0.3697]], "relaxed_in": "r²SCAN", "before_relaxation": {"source": "a calculated one from the Open Quantum Materials Database", "space_group": "I-4m2", "cell": {"a": 4.327, "c": 10.624}, "sites": [["Sr", "2a", 0, 0, 0], ["Rh", "2c", 0, 0.5, 0.25], ["Pd", "2d", 0, 0.5, 0.75], ["Ge", "4e", 0, 0, 0.3709]]}}, "values": {"formation_energy_eV_per_atom": -0.747, "energy_above_hull_meV_per_atom": 43, "cohesive_energy_eV_per_atom": 4.57, "band_gap_eV": 0.0, "states_at_fermi_level_per_eV_per_atom": 0.61, "unenhanced_sommerfeld_coefficient_mJ_per_K2_per_mol_of_atoms": 1.44, "density_g_per_cm3": 7.56, "volume_Å3_per_atom": 19.42, "magnetic_order": "none", "dimensions_of_bonding": 3, "is_polar": false, "nearest_neighbours_Å": {"Pd–Ge": 2.49, "Rh–Ge": 2.49, "Sr–Ge": 3.33}, "neighbours": {"Sr": "8 Ge at 3.33 Å, 4 Rh at 3.40 Å and 4 Pd at 3.40 Å [2 more Ge at 3.91 Å]", "Rh": "4 Ge at 2.49 Å, 4 Pd at 3.03 Å and 4 Sr at 3.40 Å", "Pd": "4 Ge at 2.49 Å, 4 Rh at 3.03 Å and 4 Sr at 3.40 Å", "Ge": "2 Rh at 2.49 Å, 2 Pd at 2.49 Å, 1 Ge at 2.76 Å and 4 Sr at 3.33 Å [1 more Sr at 3.91 Å]"}, "lowest_mixture_of_other_formulas": [{"formula": "SrPd2Ge2", "space_group": "I4/mmm", "share_of_atoms": 0.5, "formation_energy_eV_per_atom": -0.731, "structure_is_from": "the Materials Project"}, {"formula": "SrRh2Ge2", "space_group": "I4/mmm", "share_of_atoms": 0.5, "formation_energy_eV_per_atom": -0.85, "structure_is_from": "the Materials Project"}], "energy_above_that_mixture_meV_per_atom": 43}, "notes_on_the_results": {"notes": ["In a separate calculation of its elastic constants at 0 K, a strain lowered the structure's energy, so it came out mechanically unstable. These values are for it undistorted.", "The formation energy is relative to fcc Sr (ferromagnetic in r²SCAN, unlike the real metal; the moments lower that metal by about 8 meV per Sr atom), fcc Rh, fcc Pd (ferromagnetic in r²SCAN, unlike the real metal; the moments lower that metal by about 10 meV per Pd atom) and diamond Ge.", "No lower state came from starting with parallel or opposed spins."]}, "run_times": {"relaxation_and_ground_state": ["The learned potential PET-MAD, first guess at the structure, which DFT may not use (5 atoms): 11 s on 4 vCPUs (AMD EPYC).", "r²SCAN single point, 10 runs: from 5 s (5 atoms, 392 k-points, light settings) to 66 s (10 atoms, 200 k-points, spin-polarised, light settings) on 4 vCPUs, summing to 2.5 min.", "r²SCAN single point (10 atoms, 256 k-points, spin-polarised, light settings): 14 s on 16 vCPUs (AMD EPYC).", "r²SCAN relaxation (5 atoms, 400 k-points, 6 steps): 12 s on 4 vCPUs (AMD EPYC).", "r²SCAN single point with band energies (5 atoms, 512 k-points, bands at 199 k-points): 18 s on 4 vCPUs (AMD EPYC).", "Together these used 16 vCPU-minutes."]}}